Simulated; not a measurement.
{"formula": "BiI2Cl", "space_group": "C2/m", "property": "one free layer's structure and bands, and the energy to peel it off the crystal", "method": {"name": "r²SCAN+rVV10, with HSE06 for the gap that is marked so", "program": "dft", "known_error": "In our tests its exfoliation energies lay within the wide scatter of measurements for three crystals and 35% under the one measurement for a fourth, the gaps of 11 monolayers were on average a fifth narrower than tunnelling spectra give on a substrate (which itself narrows them), and the ionisation energies of three dichalcogenides were within 0.15 eV of the usual values on a substrate, so that with the narrow gaps their affinities came out 0.4 to 0.6 eV too large, while wide-gap BN's ionisation energy was 1.5 eV too small. Those tests were all without HSE06."}, "notes": ["Here k is in the reciprocal vectors of the layer's cell.", "The layer's other figures leave out spin–orbit coupling.", "The shortest contact between the crystal's layers is I–I.", "The layer was relaxed with about 14 Å of vacuum between its images, keeping its symmetry, and wasn't tested for distortions or unstable vibrations. Its cell is converged to about 0.3% by its stress, with any steps made between relaxations in fixed cells.", "The space group and the ground state are the bulk crystal's, as are the sizes of the errors in the later notes, though their warnings about the method hold for the layer too.", "The remaining notes are on the crystal's structure and ground state.", "Without spin–orbit coupling, the gap in r²SCAN+rVV10 of a compound of Pb, Bi or Po can be far wider than the real one, as it is in PbTe and Bi₂Te₃.", "With spin–orbit coupling a gap in r²SCAN+rVV10 is usually too narrow, so it needn't be nearer the real one than the gap without."], "caution": "Some of these results are doubtful; see the notes after them.", "structure": {"free_layer": {"layer_group_in_its_standard_setting": "c2/m11", "cell": {"a": 7.308, "b": 7.308, "gamma": 118.0}, "columns": ["element", "x", "y", "height_Å"], "atoms": [["Bi", 0.164, 0.836, 0.0], ["Bi", 0.836, 0.164, 0.0], ["I", 0.1606, 0.499, -1.837], ["I", 0.499, 0.1606, -1.837], ["I", 0.501, 0.8394, 1.837], ["I", 0.8394, 0.501, 1.837], ["Cl", 0.8598, 0.8598, -1.498], ["Cl", 0.1402, 0.1402, 1.498]], "relaxed_in": "r²SCAN+rVV10"}, "bulk_crystal": {"cell": {"a": 7.493, "b": 12.503, "c": 7.265, "beta": 109}, "sites": [["Bi", "4g", 0, 0.1635, 0], ["I", "8j", 0.2528, 0.1648, 0.7389], ["Cl", "4i", 0.2066, 0, 0.2276]], "relaxed_in": "r²SCAN+rVV10", "starting_structure": "a calculated one from the Open Quantum Materials Database"}}, "values": {"exfoliation_energy_meV_per_Å2": 9.8, "exfoliation_energy_meV_per_atom": 57, "exfoliation_energy_from_a_better_stacking_meV_per_Å2": 10.2, "layer_band_gap_eV": 2.92, "layer_gap_is_direct": null, "layer_least_direct_gap_eV": 2.98, "layer_least_direct_gap_at": "a point near k = (0.13, 0.13)", "layer_band_gap_hse06_eV": 3.34, "layer_band_gap_with_spin_orbit_eV": 1.9, "layer_ionisation_energy_eV": 6.85, "layer_electron_affinity_eV": 3.93, "layer_magnetic_order": "none", "layer_thickness_between_outermost_nuclei_Å": 3.67, "layer_strain_when_freed_percent": {"least": 0.2, "greatest": 0.5}, "layer_spacing_in_the_crystal_Å": 6.87, "shortest_contact_between_layers_Å": 4.06}, "ground_state": {"method": "r²SCAN+rVV10", "program": "dft", "energy_above_hull_meV_per_atom": 26, "magnetic_order": "none"}, "notes_on_the_results": {"notes": ["By an estimate from runs of rigid layers, the crystal would gain 0.4 meV/Å² by sliding its layers to another stacking.", "The layer's gap comes out indirect, with its valence top at a point near k = (0.16, 0.16) and its conduction bottom at Γ, but by under 0.1 eV, too little for the method to settle.", "In HSE06, by the DFT code, at the same positions and without spin–orbit coupling, the layer's gap is 3.34 eV, indirect by 0.10 eV. The crystal's gap in HSE06 is 2.86 eV.", "In the DFT code's r²SCAN+rVV10, the layer's gap is 1.90 eV with spin–orbit coupling and 2.92 eV without."]}, "run_times": {"this_property": ["r²SCAN+rVV10 single point, 11 runs (8 atoms): from 8 s (4×4×4 k-mesh) to 27 s (16 k-points, cell with vacuum) on 4 vCPUs, summing to 3.1 min.", "r²SCAN+rVV10 relaxation in a fixed cell, 4 runs (8 atoms, 16 k-points, cell with vacuum): from 7 s to 8 s (both of those: 4 steps) on 16 vCPUs (AMD EPYC), summing to 31 s.", "r²SCAN+rVV10 single point with band energies, 4 runs (8 atoms, cell with vacuum): from 11 s (12 k-points, bands at 59 k-points) to 23 s (12 k-points, bands at 30 k-points) on 16 vCPUs, summing to 58 s.", "HSE06 single point with band energies (8 atoms, 12 k-points, bands at 6 k-points, cell with vacuum): 34 s on 32 vCPUs (Intel Xeon).", "HSE06 single point with band energies (8 atoms, 30 k-points, bands at 6 k-points): 11 s on 16 vCPUs (AMD EPYC).", "r²SCAN+rVV10+SOC single point with band energies, 2 runs (8 atoms, 9 k-points, cell with vacuum): 9 s (with a search for the band edges over many further k-points) and 13 s (bands at 13 k-points) on 16 vCPUs (AMD EPYC).", "Together these used 63 vCPU-minutes."]}}